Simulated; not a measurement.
{"formula": "Ta2AlC", "space_group": "P6_3/mmc", "property": "the optical frequencies, with the atoms that move in each", "method": {"name": "lattice dynamics at Γ, starting from the crystal as relaxed in PBE", "program": "our DFT code", "run_in": "PBE", "as_run": ["Our DFT code calculated the vibrations at Γ by perturbation theory in PBE, for the relaxed crystal."], "in_general": "The harmonic frequencies at the zone centre of the primitive cell are calculated in the ground state's own method and magnetic order, for a metal or an insulator. They leave out the longitudinal shift, anharmonicity and the rest of the zone, so they can't show that a crystal is stable. Against 15 or more crystals' measurements, r²SCAN's and HSE06's highest frequency was typically 2 or 3% off, more if soft. Our DFT code gives the force constants, or VASP the forces on displaced atoms, from which our own scripts take them. The scripts impose the crystal's symmetry and the acoustic sum rule, and find the modes."}, "notes": ["Our DFT code calculated the vibrations at Γ by perturbation theory in PBE, for the relaxed crystal."], "structure": {"cell": {"a": 3.093, "c": 13.96}, "sites": [["Ta", "4f", "1/3", "2/3", 0.59], ["Al", "2c", "1/3", "2/3", 0.25], ["C", "2a", 0, 0, 0]], "relaxed_in": "PBE", "starting_structure": "a calculated one from the Materials Project"}, "values": {"lowest_optical_vibration_at_Γ_in_cm⁻¹": 63, "highest_vibration_at_Γ_without_the_longitudinal_shift_in_cm⁻¹": 660}, "notes_on_the_results": {"notes": ["Optical vibrations at Γ in cm⁻¹, each with the element that has the largest share of its kinetic energy: 63 (×2, 97% Ta), 93 (97% Ta), 114 (×2, 88% Ta), 129 (×2, 100% Ta), 165 (94% Ta), 184 (×2, 93% Al), 184 (×2, 88% Al), 191 (100% Ta), 330 (94% Al), 345 (93% Al), 634 (97% C), 635 (97% C), 659 (×2, 97% C), 660 (×2, 97% C).", "Each element's frequency in cm⁻¹, if one of its atoms moved in every primitive cell, all in step, with the other atoms held, as a root mean square over sites and directions: Ta 141, Al 239 and C 641. That leaves out the forces between an atom and its own copies, the nearest 3.1 Å away, so an atom that moved alone could be far faster. The root mean square of all the frequencies at Γ, with the three acoustic ones as zero, is 356 cm⁻¹."]}, "run_times": {"this_calculation": ["Our DFT code, PBE DFPT Γ-point phonons with their ground state (8 atoms, 1,024 k-points): 29 s on 16 vCPUs (AMD EPYC)."]}}